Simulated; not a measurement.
{"formula": "ZrTi5Mn4", "space_group": "P4/mmm", "property": "magnetocrystalline anisotropy and orbital moments", "method": {"name": "r²SCAN with spin–orbit coupling, in the projected form, by second variation, summed by tetrahedra", "program": "dft", "known_error": "On 20 ferromagnetic metals in our tests, given their measured structures and orders, it had the measured easy direction for 16 and the anisotropy constant within a factor of two for 10, but another order can reverse its sign. r²SCAN has no unique form for spins that can tilt. On 60 random magnets with small cells, in the DFT code but with smearing, older PAW data and coarser k-meshes, the spin–orbit part in its multicollinear form, which we trust less, differed from the projected form's by a median of 21%, and had the other sign for 6. In the projected form, second variation came within 10% of self-consistent runs for 56 of the 58 of those that had both."}, "notes": ["The anisotropy is for 0 K, and includes the dipolar energy. We haven't tested the orbital moments against measurements.", "An element's sites are numbered as they come in the structure.", "The remaining notes are on the crystal's structure and ground state.", "r²SCAN can give a metal moments that are too large, or that the real one lacks, and can choose the wrong order."], "caution": "The crystal's structure or ground state is in some doubt; see the notes after the results.", "values": {"anisotropy_constant_MJ_per_m3": -0.047, "anisotropy_energy_meV_per_magnetic_atom": -0.011, "easy_plane_at_right_angles_to": "c", "direction_is_clear_of_the_k_point_error": true, "spin_magnetisation_T": 0.19, "orbital_moments_μB": {"spins along c": {"Zr": -0.002, "Ti1": -0.01, "Ti2": -0.006, "Ti3": -0.01, "Mn1": 0.013, "Mn2": 0.009}, "spins along a": {"Zr": -0.004, "Ti1": -0.01, "Ti2": -0.009, "Ti3": -0.01, "Mn1": 0.012, "Mn2": 0.01}}}, "structure": {"cell": {"a": 3.021, "c": 16.373}, "sites": [["Zr", "1a", 0, 0, 0], ["Ti", "1d", 0.5, 0.5, 0.5], ["Ti", "2h", 0.5, 0.5, 0.1369], ["Ti", "2h", 0.5, 0.5, 0.3115], ["Mn", "2g", 0, 0, 0.2215], ["Mn", "2g", 0, 0, 0.4078]], "relaxed_in": "r²SCAN", "starting_structure": "a calculated one from the Alexandria database"}, "ground_state": {"method": "r²SCAN", "program": "dft", "energy_above_hull_meV_per_atom": 30, "magnetic_order": "ferrimagnetic", "kind_of_order_is_decided_in_this_method": false}, "notes_on_the_results": {"notes": ["Spin–orbit coupling is added to the collinear state by second variation. In r²SCAN the spin moments within atomic spheres are Ti1 −0.89, Ti2 −0.39, Ti3 −0.69, Mn1 1.05, Mn2 2.33 μB. The magnetic atoms are taken to be those of Mn1 and Mn2.", "The spins lie in the plane at right angles to c. Along c they cost 0.0110 meV per magnetic atom more, so K = −0.047 MJ/m³, to within about 0.009 from the k-points and how they are summed.", "In meV per magnetic atom, the energy along a less that along c is made of −0.0025 from spin–orbit coupling in second variation with smearing, −0.0004 from removing the smearing and −0.0080 from the dipolar fields between the atoms (without a sample's shape). Half the change in each element's spin–orbit energy is Zr −0.0024, Ti −0.0015, Mn +0.0013. That splits what two elements cause together equally between them, and would add up to the first part if second order were exact.", "Orbital moments are means over a site's atoms, projected on orthogonalised (Löwdin) atomic orbitals, in second variation, and positive where parallel to the atom's spin.", "The anisotropy field 2|K|/M would be 0.61 T, but no field, magnetic hardness or energy product is given as a value where μ₀M is under 0.2 T.", "The dipolar part is summed over the spin density of the run without spin–orbit coupling. It leaves out each atom's field on itself, taking an atom to be all the points that lie nearest to it. With touching spheres as the atoms, it would be −0.0079 meV per magnetic atom, in place of −0.0080.", "In its projected form, r²SCAN sees the spin density only along the direction that is being tested, so a tilt of the spins away from that direction has no exchange field.", "The finest k-mesh has 2,304 points. The directions' energies are summed on it by tetrahedra, which have no smearing but converge more slowly with the k-mesh. The density, the spin and orbital moments and the elements' shares have a Gaussian smearing of 0.1 eV. The PAW data and the cutoff, of 528 eV, are the defaults of the DFT code.", "The remaining notes are on the crystal's structure and ground state.", "The magnetic order is undecided, since the lowest states are too close to rank with confidence."]}, "run_times": {"this_property": ["r²SCAN single point (10 atoms, 288 k-points, spin-polarised): 31 s on 4 vCPUs (Intel Xeon).", "NumPy and SciPy, dipolar sum over the spin density: 6 s on 4 vCPUs (Intel Xeon).", "r²SCAN single point with force-theorem magnetic anisotropy, continued from the converged state (10 atoms, 288 k-points, 2,304-point k-mesh for the non-self-consistent bands, spin-polarised): 3.8 min on 4 vCPUs (Intel Xeon).", "Together these used 18 vCPU-minutes."]}}